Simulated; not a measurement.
{"material": "amorphous In₄₁Sn₄₀Ga₁₉ oxide", "nominal_atomic_percent": {"Ga": 7.04, "In": 15.19, "O": 62.96, "Sn": 14.81}, "how_its_cells_were_made": "The learned potential PET-MAD-S 1.6 cooled 6 melts of about 99 atoms (starting temperature 3400 to 4100 K) at 74 to 91 K/ps, with its pressure corrected to DFT's, to 45% of their starting temperature, and then to 300 K in a few ps. VASP, in r²SCAN+rVV10 without spin, then relaxed each glass's atoms and volume at 0 K. Springs kept the hot anions from pairing. So fast a quench leaves more disorder than a real glass has, and the composition may really crystallise or unmix.", "cells": 6, "density": {"method": "The volume that VASP's r²SCAN+rVV10 gave after the learned potential's quench.", "known_error": "It was 4% from the measured density (root mean square) in 45 oxide glasses and dense films.", "g_per_cm3": 6.49}, "thermal_conductivity": {"method": "Calculated by the harmonic theory of Allen and Feldman, in r²SCAN+rVV10 without spin, by our plane-wave PAW DFT code. That relaxed each cell's atoms again at its volume, to 0.003 eV/Å, and found its force constants by perturbation theory, at 500 eV and Γ. They were interpolated to 4×4×4 wavevectors, with the long-ranged forces of the Born charges. A mode's diffusivity sums its couplings to the others by the heat flux, and we gave that sum's delta function a Gaussian's standard deviation of 1 to 1.1 meV, which is four spacings of the lower half of the modes. The modes have Bose–Einstein statistics, and the structure is frozen at every temperature. Anharmonicity, the long free paths of sound waves, any electrons' heat and a film's interfaces are left out.", "known_error": "It usually reads low, and it failed its check on films. For about 55 bulk oxide glasses at room temperature, it gave a median 0.8 of the measured value, and 0.65 to 1.1 for eight in ten. About a quarter of those were measured as diffusivities, which we multiplied by our own heat capacities. For 19 oxide and nitride films the median was 0.8 too, but that range was 0.5 to 1.6, and it predicted the changes between one laboratory's films no better than assuming none. In–Zn and In–Ga–Zn oxides read 0.45 to 0.75, and no oxide of Hf or Zr could be checked. Other temperatures are nearly unchecked, and the cold values can be much lower still, as Si₃N₄'s was at 100 K.", "numerical_tests": "In tests on three to fourteen oxide cells each, other k-points, a higher cutoff or HSE06 moved the value at 300 K by under 2%. Twice the atoms moved Al₂O₃'s by 2%, and SiO₂'s by −1 ± 8%. VASP's force constants, with our own sum, agreed within 3% in two cells.", "at_300_k_w_per_m_k": 0.791, "its_standard_error_over_the_cells": 0.006, "by_cell_at_300_k_w_per_m_k": {"1": 0.8, "2": 0.801, "3": 0.777, "4": 0.795, "5": 0.771, "6": 0.804}, "thermal_diffusivity_at_300_k_mm2_per_s": 0.319, "by_temperature_w_per_m_k": {"100 K": 0.435, "150 K": 0.577, "200 K": 0.675, "250 K": 0.744, "300 K": 0.791, "400 K": 0.85, "500 K": 0.882, "600 K": 0.901}}, "minimum_thermal_conductivity": {"method": "Cahill and Pohl's formula, for comparison, with the speeds of sound from Voigt's averages of VASP's r²SCAN+rVV10 elastic constants. For those a learned potential proposed how the ions follow a strain.", "known_error": "For about 75 oxides and nitrides, the value at 300 K was a median 1.0 times the measured one, and 0.7 to 1.6 for eight in ten. Such cells' Young's moduli average about a fifth under the measured ones, so the speeds are probably a tenth low.", "longitudinal_and_transverse_speeds_km_per_s": [5.08, 2.59], "at_300_k_w_per_m_k": 0.93, "at_high_temperature_w_per_m_k": 1.0}, "thermodynamics": {"method": "Our harmonic sums over the same r²SCAN+rVV10 modes of our DFT code, at constant volume.", "known_error": "They weren't checked against measurements. They leave out anharmonicity, expansion, the glass transition and the configurational entropy.", "heat_capacity_j_per_g_k": {"100 K": 0.165, "150 K": 0.243, "200 K": 0.304, "250 K": 0.349, "300 K": 0.382, "400 K": 0.424, "500 K": 0.448, "600 K": 0.462}, "vibrational_entropy_at_300_k_j_per_k_and_mole_of_atoms": 20.7, "zero_point_energy_mev_per_atom": 65.9}, "vibrations": {"method": "Our sums over the same harmonic r²SCAN+rVV10 modes and Allen–Feldman diffusivities of our DFT code, with the cells pooled. A participation ratio is 1 where all atoms share a mode's energy equally.", "known_error": "They weren't checked against measurements. In four cells of various glasses, VASP's wavenumbers agreed within about 5 cm⁻¹ (root mean square). So small a cell describes the lowest band poorly, and overstates a localised mode's participation ratio.", "columns": ["per cent of the modes", "their mean diffusivity in mm²/s", "per cent of the conductivity at 300 K", "their mean participation ratio at Γ", "per cent of the infrared intensity at Γ, by the Born charges of every cell"], "by_wavenumber_per_cm": {"0 to 50": [1.7, 0.824, 5.9, 0.15, 0.2], "50 to 100": [8.0, 0.492, 16.0, 0.27, 1.2], "100 to 150": [10.9, 0.42, 18.1, 0.33, 2.0], "150 to 200": [9.7, 0.386, 14.4, 0.38, 4.4], "200 to 250": [9.3, 0.316, 10.9, 0.4, 6.3], "250 to 300": [8.1, 0.246, 7.1, 0.39, 8.9], "300 to 350": [6.4, 0.224, 4.8, 0.33, 8.7], "350 to 400": [5.4, 0.201, 3.4, 0.24, 8.6], "400 to 450": [5.6, 0.228, 3.7, 0.25, 11.7], "450 to 500": [6.0, 0.246, 4.0, 0.25, 13.2], "500 to 550": [6.4, 0.257, 4.1, 0.26, 12.0], "550 to 600": [5.9, 0.227, 3.0, 0.25, 8.3], "600 to 650": [5.3, 0.208, 2.3, 0.22, 5.9], "650 to 700": [5.1, 0.162, 1.5, 0.17, 3.9], "700 to 750": [3.9, 0.099, 0.6, 0.11, 3.1], "750 to 800": [1.7, 0.046, 0.1, 0.05, 1.2], "800 to 850": [0.4, 0.018, 0.0, 0.03, 0.4], "850 to 900": [0.1, 0.008, 0.0, 0.02, 0.1]}}, "dielectric_response": {"method": "Perturbation theory in r²SCAN+rVV10 by our DFT code, on a shifted 2×2×2 mesh, with the ions' part from the harmonic modes at Γ. One soft mode can dominate that part in a cell, so these are medians over every cell.", "known_error": "These weren't themselves checked against measurements. In 356 oxide cells both constants were a median 2% above those of a method in VASP, whose static constant erred by about 25% against measured oxides. That one was 1.6 to 1.8 times too high for five of nine films with much La or Zr, and only 0.4 to 0.6 of the four highest measured constants, those of Nb₂O₅, SrTa₂O₆, LaLuO₃ and a bismuth borate.", "electronic_dielectric_constant": 4.26, "static_dielectric_constant": 15.4, "mean_born_charges_e": {"Ga": 3.02, "In": 3.33, "O": -2.09, "Sn": 4.04}}, "run_times": ["r²SCAN+rVV10 relaxation, perturbation theory with a field and Allen–Feldman sums in our DFT code, 6 runs (97 to 100 atoms): 576 to 812 s each on 16 vCPUs (AMD EPYC)."]}